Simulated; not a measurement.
{"formula": "Cs3PaCl7", "space_group": "Cm", "property": "band gap", "method": {"name": "HSE06, without phonons or spin–orbit coupling", "program": "dft", "known_error": "We have no test on such magnets, and in our tests on four magnetic dioxides of actinides HSE06 missed the measured gap by 0.3 eV on average."}, "notes": ["Spin–orbit coupling, which is left out, splits a partly filled f shell, and may change this gap markedly.", "Coordinates of k are in the reciprocal axes of the conventional cell.", "The remaining notes are on the crystal's structure and ground state.", "Few compounds of Pa have been made, so a missing competing phase is likelier than usual.", "A partly filled 5f shell has several states in r²SCAN, and a calculation can end in one that is up to 0.1 eV per atom above the lowest, with another gap and another ranking of the magnetic orders.", "r²SCAN puts the filled 5f levels of protactinium too high and the empty ones too low, so the real gap may be much wider than r²SCAN's, as it was by 1.5 to 2 eV in our tests of three dioxides.", "r²SCAN+rVV10 can choose the wrong magnetic order, or give one to a crystal that really has none."], "caution": "The crystal's structure or ground state is in some doubt; see the notes after the results.", "structure": {"cell": {"a": 11.528, "b": 10.3, "c": 8.771, "beta": 128.23}, "sites": [["Cs", "2a", 0, 0, 0], ["Cs", "4b", 0.0182, 0.2769, 0.5967], ["Pa", "2a", 0.5595, 0, 0.1457], ["Cl", "2a", 0.371, 0, 0.2282], ["Cl", "2a", 0.7139, 0, 1.0114], ["Cl", "2a", 0.841, 0, 0.5183], ["Cl", "4b", 0.1255, 0.2549, 0.3048], ["Cl", "4b", 0.3761, 0.1639, 0.8439]], "relaxed_in": "r²SCAN+rVV10", "starting_structure": "a calculated one from the Alexandria database"}, "values": {"band_gap_eV": 3.28, "gap_type": "direct", "valence_top_at": "zone-boundary point k = (1, 0, −0.5)", "conduction_bottom_at": "zone-boundary point k = (1, 0, −0.5)", "least_direct_gap_eV": 3.28, "band_gap_with_spin_orbit_eV": null}, "ground_state": {"method": "r²SCAN+rVV10", "program": "dft", "energy_above_hull_meV_per_atom": 71, "band_gap_eV": 1.12, "band_gap_with_spin_orbit_eV": 0.91, "magnetic_order": "ferromagnetic", "kind_of_order_is_decided_in_this_method": false}, "notes_on_the_results": {"notes": ["Both edges belong to the majority spin.", "The conduction bands are as low at the zone-boundary point k = (0.5, 0.5, 0), to within 0.01 eV.", "HSE06 with spin–orbit coupling isn't set up here for magnets. The change that the coupling makes in r²SCAN+rVV10 would leave a gap of 3.07 eV, but what it does to this partly filled shell there needn't hold in HSE06.", "The remaining notes are on the crystal's structure and ground state.", "The ground state's moments on protactinium are the spins alone, without the orbital moments that spin–orbit coupling brings. The real moments on protactinium, and their order, may be quite different, or they may vanish.", "The magnetic order is undecided, since the lowest states are too close to rank with confidence. The spins lie 7.7 Å or more apart and hardly couple, so they would be paramagnetic at all but the lowest temperatures."]}, "run_times": {"this_property": ["HSE06 single point with band energies, 2 runs (11 atoms, 16 k-points, bands at 2 k-points, spin-polarised): 4.1 to 5.8 min each on 16 vCPUs (Intel Xeon).", "PBEsol+U single point, 2 runs (11 atoms, 2×2×2 k-mesh, spin-polarised): 17 to 31 s each on 4 vCPUs (Intel Xeon).", "PBEsol+U search for the lowest filling of the orbitals (11 atoms, 2×2×2 k-mesh, spin-polarised, light settings): 76 s on 4 vCPUs (Intel Xeon).", "Together these used 2.8 vCPU-hours."]}}